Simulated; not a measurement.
{"formula": "La2HfPd9", "space_group": "P4/mmm", "property": "Bader charges", "method": {"name": "r²SCAN, with Bader's analysis of the density", "program": "our DFT code", "known_error": "In our tests on over 100 crystals, our DFT code's and VASP's mean charges of an element differed by 0.01 e in the median, and by about 0.3 e at most, in perchlorates, where our DFT code's match a calculation with all the electrons."}, "notes": ["Sites are numbered by element in the order of the structure's list, and are given only where an element's atoms differ by 0.05 e or more.", "A Bader charge is not an oxidation state: in a salt it's usually smaller, and in an alloy it also counts how the atoms share the space.", "Our own script averages the atoms' charges, and gives any maximum of the density on a bond between two like atoms of a non-metal or metalloid to those atoms.", "Electrons between the atoms, as in an electride, count as an atom's unless the density has a maximum there.", "The values leave out spin–orbit coupling."], "structure": {"cell": {"a": 4.126, "c": 12.395}, "sites": [["La", "2g", 0, 0, 0.3297], ["Hf", "1a", 0, 0, 0], ["Pd", "1c", 0.5, 0.5, 0], ["Pd", "2e", 0, 0.5, 0.5], ["Pd", "2h", 0.5, 0.5, 0.3256], ["Pd", "4i", 0, 0.5, 0.1513]], "relaxed_in": "r²SCAN", "starting_structure": "a calculated one from the Alexandria database"}, "values": {"mean_charges_e": {"La": 1.45, "Hf": 1.84, "Pd": -0.53}, "charges_of_unlike_sites_e": {"Pd1": -0.49, "Pd2": -0.5, "Pd3": -0.52, "Pd4": -0.56}, "mean_basin_volumes_Å3": {"La": 18.0, "Hf": 12.7, "Pd": 18.0}}, "ground_state": {"method": "r²SCAN", "program": "our DFT code", "energy_above_hull_meV_per_atom": 6, "magnetic_order": "none"}, "run_times": {"this_property": ["Our DFT code, r²SCAN single point with Bader charges (12 atoms, 432 k-points): 41 s on 4 vCPUs (AMD EPYC)."]}}